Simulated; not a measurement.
{"film": "Mo5Si3", "face": "Mo₅Si₃(110)", "precursor": "MoF6", "co_reactants": ["SiH3CH3"], "about": "A calculated cycle of thermal atomic layer deposition (ALD), in growth on one face of the film itself, so it says nothing of nucleation on another material. Its values are calculated, and use a measurement only where they say so. The precursor and the process may never have been tried, and volatility wasn't calculated. * marks an adsorbed species, (g) a gas and (s) a solid. Formulas show which atoms are joined, and no multiple bonds.", "caveat": "In rev-vdW-DF2's tests of this slab with Cl, CO and an adatom, a finer k-mesh than the energies' moved an energy of adsorption by up to 0.01 eV (0.7%), a wider cell (where the site was the same) by 0.010 eV (0.5%), and more held layers by 0.11 eV (5.8%), where the percentages are of those energies' mean size.", "series": ["Thermal ALD on Mo₅Si₃(110) with SiH3CH3, in which the metal's precursor changes", "Thermal ALD on Mo₅Si₃(110) from MoF6, in which the co-reactant changes", "Thermal ALD from MoF6 and SiH3CH3, in which the film or its face changes"], "method": {"slab": "The slab was cut from the crystal at rev-vdW-DF2's lattice (a = 9.661, c = 4.905 Å), and is 6.8 Å thick, with its lowest 39% of atoms held and Si outermost. In rev-vdW-DF2 it had the lowest surface energy of 18 endings of 3 low-index faces that aren't polar, each in its smallest cell, at chemical potentials midway between those of the film's equilibria with its two neighbouring solids.", "dft": "Plane-wave PAW DFT in our DFT code. Each adsorbed fragment and each step was calculated alone on a slab about 11 to 14 Å wide. Learned potentials proposed poses and paths, and rev-vdW-DF2 gave the structures and the adsorbates' harmonic vibrations. r²SCAN+rVV10, optB88-vdW and RPBE are single points on those. optB88-vdW is close kin to rev-vdW-DF2, so their agreement shows little. RPBE has no dispersion, and can leave a molecule unbound on those structures, which acts as a false barrier to its landing, so its kinetics means little for bulky precursors.", "network": "The steps were listed by rule: the loss of each ligand, the scissions of small fragments, chosen transfers of H and of ligands, and the ways to volatile products. A step outside that list may be faster. A metal complex or silane that any of our cycles doses is taken only in the pose in which it lands, even where a step makes it on the face. Some have a form that is lower by 0.2 to about 2 eV, so such a step can be far too slow. No step here joins C* to C2*, which can matter. ", "rates": "Harmonic transition-state theory, on the adsorbates' own modes less a saddle's lowest, with those under 50 cm⁻¹ raised to that, and ideal gases with their full entropy. There's no tunnelling, and equivalent paths count once. Diffusion and a molecule's landing in its adsorbed state are assumed to have no barrier. An atom joins or leaves a solid, with no barrier, as a bare adatom. On a flat face a lone one usually lies well above the solid, so the last ligand may leave more easily at a real step or island. A metal atom can also do so with one of the face's O, as at a kink, and in a further run with one halogen. Either can give etching, which may or may not be real. Where DFT's layers of a compound film's own elements, or of Al or Zn, gather into islands, atoms also pass straight between those and the solids, which can speed etching as well as growth, though a step's values are a lone adatom's. Other atoms first have to leave theirs.", "simulation": "Our own mean-field rate equations, with 15 sites a nm² and nothing fitted to measurements, ran from the clean face for up to 100 cycles. Residues can go on building up for thousands, so even a growth that isn't marked as still changing may later fall, or stop. By-products never return, one with a metal, Si or B but no C or H leaves no faster than its vapour pressure in that functional allows (where it isn't also a reactant, and the calculated solids and 100 Pa of O2 can make it up; RPBE's is often many powers of ten above the others', and can give false etching), and the face keeps its structure. In a cycle, residues stay on top and block the face, and a solid that their chemical potentials favour is only noted. The precursor was also run by itself, on the steps that all its cycles on this face share, and once more with its metal's carbides, nitrides, oxides and phosphides free to grow and one atomic layer of the film within reach. Any carbon of its own can also become graphite, with no barrier, in a third such run, and in no other. In those three its own O, and its N except on a nitride, are crowded as its other fragments are. No other solid has a surface of its own, so the model can miss the growth of an oxide that ends a real window. The cycles ended sooner only where they repeated exactly, or were very slow to integrate. Any others are marked as still changing if their deposit varied by over 5% plus 0.005 atoms a nm² in the last 30, unless they swing. A swing's mean can depend on the time steps. The metal and each calculated compound of the film's two elements can grow, with no barrier to nucleation or to mixing, though a bare metal atom reaches a compound only through its pure solid, and one atomic layer of the earlier film can react in each cycle, or in the whole of a reactant's run by itself. Many windows rest on that depth. Si or B that nothing takes up stays adsorbed, so its dose limits itself by assumption. Bare foreign adatoms that are under 1e-20 a site name no solid, unless the face also holds islands of them, or bare carbon chains.", "crowding": "A fragment's binding weakens as in DFT's layers of it, or of one with the same two or more atoms other than H, and steeply beyond the densest, which a small cell can make too sharp for a large ligand. Any other, and NH3, is raised by the layer's spreading pressure times its van der Waals footprint, and if it's volatile by at most its binding. Any attraction in DFT's layers is left out, unless single atoms gather into islands. A gas with a calculated vapour pressure counts as volatile above 1e-4 Pa, a sharp switch that can itself start or stop the growth. Only this cycle's own layers lend their curves, so another cycle on this face may crowd the same fragment differently. A molecule that may lie on top of the layer takes almost no room, so one that evaporates slowly can pile up past a layer. A metal complex's saddle is raised as its reactants are, and any other by the mean of its two sides. There are no hydrogen bonds between unlike species, so NH3 and H2O are hindered too much. In 5678 of our rev-vdW-DF2 calculations of a fragment or a saddle in a layer of another, made after this rule was chosen, the mean rise was 0.52 eV, and 0.80 eV by this rule, whose mean error was 0.50 eV (77% of the rises' mean size). 40% of those layers were of O, CO, Cl or F, and 75% on pure metals. A full layer can jam, since a step's products need their whole size in it, which can give a false lack of growth. Growth can be very sensitive to those sizes: making one residue 7% smaller cut one cycle's a hundredfold, and giving fragments that differ only in H their own sizes, in place of one, moved some onsets by over 200 K, in several functionals alike. The model also assumes that H crowds only H, that bare metal atoms crowd only each other, that a co-reactant's own O, N, halogen, Si, B, Al or Zn species crowd only each other (but for O beside a halide or oxide precursor), and that all the rest crowd each other. In DFT's layers those groups do crowd each other. The assumption stands in for a real layer's defects and for reactions on top of it, so the groups' amounts can add up to more than a real face holds. One further run has a single group."}, "checks_against_measurements": ["This model missed our pass mark against published processes (70% of each outcome right, and temperatures within 50 K, better than guessing their median and 75% in order). So did an earlier version, whose cases guided its changes. It ran at its own doses, on flat faces, and is fitted to no case, but wasn't built blind to any. Growth counted, self-limited or not, at any temperature that the paper tried, unless one foreign solid stayed favoured. The figures are rev-vdW-DF2's. Its new cases are too few for a pass. Of 6 processes that grew the metal, it grew it in 3, but all of those are just old cases with one more dose. In 6 that grew an oxide or a nitride, it grew no metal, but nothing else either. For 7 precursors, its temperatures of decomposition were a mean 219 K from the published ones (42% of the absolute temperature; +162 K with its sign), or 120 K (23%; +40 K) if their carbon can become graphite, against 85 K for guessing their median. Many of the published ones are only upper bounds, and one is disputed. On the old cases, which are no test of the changes, it grew the metal in 19 of the 24 that did (RPBE in 4, and rev-vdW-DF2 in 2 if every adsorbate crowds every other), and wrongly in 3 of the 11 that didn't. It was off by 78 K (16%; +58 K) in 18 lowest reported temperatures of growth, against 47 K for guessing, and by 267 K (50%; +255 K) in 8 of decomposition, or 126 K (24%; +37 K) with graphite, against 86 K. Temperatures outside 50 to 650 °C count as those ends, and without graphite 9 of the 15 precursors didn't decompose below 650 °C. Most of the processes that grew the metal burn the ligands of Ru, Rh or Ir, and none confirms the model's growth from a chloride, or of a silicide or an aluminide.", "The model also missed our pass mark on published processes for Co, Cu, Ni, Pt, W and four nitrides, with no silicide or aluminide among them. They were listed beforehand, but the model was then changed after runs on closely related cycles, and a few weren't calculated. In rev-vdW-DF2 it grew the metal in 13 of 15 that did (7 if every adsorbate crowds every other, and 4 in RPBE), though two of those were only a Cu precursor's own decomposition. The count stayed at 13 until more of nitrogen's steps were added, which made it 14, but that came after these results had been seen, so the gain is no test. It grew the metal in just 2 of 12 more that had been set aside as poorer tests. It grew a conducting nitride in 2 of 10 that did, and only from 450 °C. Of 28 that gave an oxide, another nitride or nothing, it wrongly grew the conductor in 11 (4 with that crowding), and nothing in 14. With O₂ or O₃ as the only co-reactant, all 12 processes of Co, Cu, Ni and W really gave oxides, but it gave the metal in 7. It was off by a mean 122 K (23% of the absolute temperature; +89 K with its sign) in 11 lowest reported temperatures of growth, most of all on the nitrides, against 79 K for guessing their median. In 11 temperatures of decomposition, many only bounds and none on Cu or Ni, it was off by 264 K (51%; +264 K), or 135 K (26%; +84 K) with graphite, against 66 K. Those figures count as 650 °C the 2 that didn't grow below that, and the 7 that didn't decompose (1 with graphite).", "Against the tabulated enthalpies of 26 whole reactions of 12 precursors (halides, carbonyls and RuO₄), for each molecule of precursor, the mean absolute error was 1.57 eV (47% of the mean size) in rev-vdW-DF2, 1.59 (47%) in r²SCAN+rVV10, 1.94 (57%) in optB88-vdW and 1.76 (52%) in RPBE. Every one was too far uphill in every method, so the methods' spread doesn't show this error. VASP repeated three of them in all but RPBE, and was a further 0.05 to 0.36 eV uphill (2% to 13% of the error). In rev-vdW-DF2, 93 differences between them of over 0.3 eV (5.1 on average) were 15% off, and 95% had the right sign. So rev-vdW-DF2 missed our pass mark (0.5 eV and 15%). For 3 that burn two precursors' ligands, the mean absolute error was 5.53 eV (8.9% of the mean size) in rev-vdW-DF2, 4.46 (7.1%) in r²SCAN+rVV10, 5.67 (9.1%) in optB88-vdW and 4.88 (7.8%) in RPBE. So rev-vdW-DF2 missed our pass mark (the same).", "Against 15 barriers of small molecules on Ru, Rh, Ir and NiAl, derived from measurements (three are those of functionals that match molecular beams, one of them RPBE), the mean absolute error was 0.41 eV (46% of the mean size) in rev-vdW-DF2, 0.50 (55%) in r²SCAN+rVV10, 0.35 (39%) in optB88-vdW and 0.16 (18%) in RPBE. On average rev-vdW-DF2 put the 7 from the gas 0.56 eV (77%) too low, the 5 splittings on the surface 0.29 eV (31%) too low and the 3 recombinations 0.28 eV (22%) too high. In rev-vdW-DF2, 29 differences between them of over 0.2 eV (0.87 on average) were 58% off, and 86% had the right sign. So rev-vdW-DF2 missed our pass mark (0.2 eV and 25%, with differences under 50% off and 85% right in sign). RPBE met it. Trends between faces are barely tested. No measured case had a halogen, a precursor or a large ligand, or was on Mo or a silicide.", "Against 9 binding energies of H, O and small molecules on Ru, Rh and Ir, derived from measurements, the mean absolute error was 0.33 eV (29% of the mean size) in rev-vdW-DF2, 0.49 (43%) in r²SCAN+rVV10, 0.33 (29%) in optB88-vdW and 0.29 (25%) in RPBE. In rev-vdW-DF2, all of them were too strong. RPBE's error is mostly that of NH₃ and two alkanes, which it binds too weakly or not at all. So rev-vdW-DF2 missed our pass mark (0.2 eV and 25%, with differences under 50% off and 85% right in sign). Trends between faces are barely tested. No measured case had a halogen, a precursor or a large ligand, or was on Mo or a compound."], "this_network": {"fragments": 50, "steps": {"with a saddle": 73, "with no saddle on their lowest proposed path": 1, "with an estimated top": 1, "dropped, since a fragment of theirs falls apart by itself": 1}, "layers": 12}, "how_steps_are_given": "All are for the bare face, and count from reactants that lie apart, so crowding changes them. A rate is the constant times each reactant's coverage, and a landing's is for one site at its dose's pressure. The lists of fastest steps rank only scissions, chosen transfers and desorption, and not additions or most other reverse steps, which may be faster.", "cycle": {"simulation": "rev-vdW-DF2's at 300 °C", "outcome": "self-limited growth, off the film's composition, with solid C favoured", "its last cycle's balance for each Mo atom, to two figures, without traces but with side reactions, which an endless supply of gas can make huge": "1.2 MoF6(g) + 4 SiH3CH3(g) → MoSi2(s) + 0.15 MoF5(g) + 1.1 SiF4(g) + 0.15 SiH2F2(g) + 0.056 C2H4(g) + 0.74 SiF2(g) + 1.9 C2H2(g) + 9.8 H2(g)", "route": "One closed route along that cycle's net flows, for one unit of MoSi2. Others run beside it, so its net reaction needn't be the balance.", "net": {"reaction": "MoF6(g) + 7/2 SiH3CH3(g) → MoSi2(s) + 3/2 SiF4(g) + 7/4 C2H2(g) + 35/4 H2(g)", "electronic energy, and free energy at 200, 300 and 400 °C with each gas at 1 bar, in eV": {"rev-vdW-DF2": [-1.08, -5.93, -6.75, -7.59], "r²SCAN+rVV10": [-0.92, -5.77, -6.59, -7.44], "optB88-vdW": [-0.63, -5.49, -6.31, -7.15], "RPBE": [-0.4, -5.25, -6.08, -6.92]}, "by_other_methods": {"about": "Enthalpy at 298 K, partly from measurement. The gases and the solid's free atoms are in each method, in Gaussians, with rev-vdW-DF2's vibrations. It has no spin–orbit coupling, whose lowering of a heavy atom would put deposition further downhill. No rate or simulation uses it. Against the tabulated enthalpies of 12 reductions of gaseous halides and oxides by H₂, the mean absolute error was 0.46 eV (20% of the mean size) in ωB97M-V, 0.55 (23%) in ωB97M(2) and 0.35 (15%) in CCSD(T). So ωB97M-V missed our pass mark (0.5 eV and 15%). On the 26 reactions by which the slabs' methods were checked, the mean absolute error was 0.72 eV (21% of the mean size) in ωB97M-V, 0.85 (25%) in ωB97M(2) and 0.32 (9.4%) in CCSD(T). On the 3 that burn ligands, the mean absolute error was 1.68 eV (2.7% of the mean size) in ωB97M-V, 1.68 (2.7%) in ωB97M(2) and 0.32 (2.1%) in CCSD(T) (on the 1 that gave a value). No scored case had Rh or Ir.", "enthalpy_at_25_°C_eV": {"CCSD(T)": -5.03, "ωB97M-V": -3.83, "ωB97M(2)": -3.55}}}, "doses": [{"dose": "MoF6", "sum": "MoF6(g) + 21/10 Si* → 1/5 Mo5Si3(s) + 3/2 SiF4(g)", "steps": [{"step": "MoF6(g) → MoF6*", "rev-vdW-DF2": [-1.53, 0.0, 3.7, 3.7, 3.7], "r²SCAN+rVV10": [-2.25, 0.0, 3.7, 3.7, 3.7], "optB88-vdW": [-1.74, 0.0, 3.7, 3.7, 3.7], "RPBE": [-0.79, 0.0, 3.7, 3.7, 3.7]}, {"step": "MoF6* → MoF5* + F*", "note": "In DFT further bonds parted beyond its top.", "rev-vdW-DF2": [-1.41, 0.47, 7.6, 8.5, 9.1], "r²SCAN+rVV10": [-1.17, 0.57, 6.5, 7.6, 8.3], "optB88-vdW": [-1.34, 0.46, 7.8, 8.6, 9.2], "RPBE": [-0.85, 0.59, 6.3, 7.4, 8.2], "bonds_at_the_saddle": "Mo–F 3.65 Å", "log10_prefactor": 12.6}, {"step": "MoF5* → MoF4* + F*", "rev-vdW-DF2": [-0.16, 0.04, 12.3, 12.4, 12.4], "r²SCAN+rVV10": [-0.06, 0.06, 12.1, 12.2, 12.3], "optB88-vdW": [-0.16, 0.04, 12.3, 12.4, 12.4], "RPBE": [-0.35, 0.0, 12.8, 12.8, 12.8], "bonds_at_the_saddle": "Mo–F 2.65 Å", "log10_prefactor": 12.7}, {"step": "MoF4* → MoF3* + F*", "note": "In DFT further bonds parted beyond its top.", "rev-vdW-DF2": [-0.81, 0.2, 10.4, 10.7, 11.0], "r²SCAN+rVV10": [-0.93, 0.06, 11.9, 12.0, 12.0], "optB88-vdW": [-0.73, 0.26, 9.8, 10.2, 10.6], "RPBE": [-0.84, 0.2, 10.4, 10.7, 11.0], "bonds_at_the_saddle": "Mo–F 2.32 Å", "log10_prefactor": 12.5}, {"step": "MoF3* → MoF2* + F*", "rev-vdW-DF2": [-0.34, 0.21, 10.9, 11.3, 11.6], "r²SCAN+rVV10": [-0.32, 0.19, 11.1, 11.4, 11.7], "optB88-vdW": [-0.32, 0.19, 11.1, 11.4, 11.7], "RPBE": [-0.53, 0.17, 11.3, 11.6, 11.8], "bonds_at_the_saddle": "Mo–F 2.38 Å", "log10_prefactor": 13.1}, {"step": "MoF2* → MoF* + F*", "note": "Its lowest proposed path had no saddle. Any further barrier is the height of a pose on that path over the lowest one.", "rev-vdW-DF2": [-0.46, 0.04, 12.3, 12.4, 12.4], "r²SCAN+rVV10": [-0.46, 0.03, 12.3, 12.4, 12.4], "optB88-vdW": [-0.43, 0.05, 12.2, 12.3, 12.3], "RPBE": [-0.61, 0.03, 12.4, 12.4, 12.5], "log10_prefactor": 12.7}, {"step": "MoF* → Mo* + F*", "rev-vdW-DF2": [0.84, 1.42, -2.7, -0.1, 1.8], "r²SCAN+rVV10": [0.84, 1.46, -3.2, -0.4, 1.5], "optB88-vdW": [0.85, 1.41, -2.6, 0.0, 1.8], "RPBE": [0.9, 1.64, -5.0, -2.0, 0.1], "bonds_at_the_saddle": "Mo–F 4.12 Å", "log10_prefactor": 12.4}, {"step": "Mo* → Mo(s)", "reaction_energy_eV": {"rev-vdW-DF2": -1.62, "r²SCAN+rVV10": -1.6, "optB88-vdW": -1.6, "RPBE": -1.41}}, {"step": "1/2 Mo(s) + Si* → 1/2 MoSi2(s)", "times": "2", "reaction_energy_eV": {"rev-vdW-DF2": -0.9, "r²SCAN+rVV10": -0.98, "optB88-vdW": -0.83, "RPBE": -0.88}}, {"step": "5/7 MoSi2(s) → 1/7 Mo5Si3(s) + Si*", "times": "7/5", "reaction_energy_eV": {"rev-vdW-DF2": 0.76, "r²SCAN+rVV10": 0.83, "optB88-vdW": 0.7, "RPBE": 0.74}}, {"step": "Si* + F* → SiF*", "times": "3/2", "rev-vdW-DF2": [-0.5, 0.59, 6.4, 7.5, 8.2], "r²SCAN+rVV10": [-0.5, 0.8, 4.2, 5.7, 6.7], "optB88-vdW": [-0.55, 0.52, 7.2, 8.1, 8.8], "RPBE": [-0.45, 0.83, 3.8, 5.4, 6.5], "bonds_at_the_saddle": "F–Si 2.04 Å", "log10_prefactor": 12.7}, {"step": "SiF* + F* → SiF2*", "times": "3/2", "rev-vdW-DF2": [-0.5, 0.43, 7.5, 8.3, 8.9], "r²SCAN+rVV10": [-0.52, 0.51, 6.7, 7.7, 8.3], "optB88-vdW": [-0.54, 0.41, 7.7, 8.5, 9.0], "RPBE": [-0.5, 0.54, 6.4, 7.4, 8.1], "bonds_at_the_saddle": "Si–F 2.67 Å", "log10_prefactor": 12.1}, {"step": "SiF2* + F* → SiF3*", "times": "3/2", "rev-vdW-DF2": [-0.21, 0.36, 8.6, 9.3, 9.8], "r²SCAN+rVV10": [-0.3, 0.35, 8.7, 9.4, 9.8], "optB88-vdW": [-0.24, 0.38, 8.5, 9.2, 9.6], "RPBE": [-0.12, 0.39, 8.3, 9.0, 9.5], "bonds_at_the_saddle": "F–Si 2.16 Å", "log10_prefactor": 12.5}, {"step": "SiF3* + F* → SiF4*", "times": "3/2", "rev-vdW-DF2": [0.46, 1.28, -1.2, 1.2, 2.9], "r²SCAN+rVV10": [0.44, 1.29, -1.2, 1.2, 2.9], "optB88-vdW": [0.44, 1.28, -1.1, 1.3, 3.0], "RPBE": [0.09, 1.17, 0.1, 2.3, 3.8], "bonds_at_the_saddle": "Si–F 1.73 Å", "log10_prefactor": 12.5}, {"step": "SiF4* → SiF4(g)", "times": "3/2", "rev-vdW-DF2": [0.22, 0.22, 12.9, 13.1, 13.1], "r²SCAN+rVV10": [0.28, 0.28, 12.4, 12.7, 12.9], "optB88-vdW": [0.3, 0.3, 12.1, 12.4, 12.7], "RPBE": [-0.09, 0.0, 13.0, 13.1, 13.1], "log10_prefactor": 15.0}]}, {"dose": "SiH3CH3", "sum": "1/5 Mo5Si3(s) + 7/2 SiH3CH3(g) → MoSi2(s) + 7/4 C2H2(g) + 35/4 H2(g) + 21/10 Si*", "steps": [{"step": "SiH3CH3(g) → SiH3CH3*", "times": "7/2", "rev-vdW-DF2": [-1.25, 0.0, 5.1, 5.0, 5.0], "r²SCAN+rVV10": [-1.38, 0.0, 5.1, 5.0, 5.0], "optB88-vdW": [-1.15, 0.0, 5.1, 5.0, 5.0], "RPBE": [-0.49, 0.0, 5.1, 5.0, 5.0]}, {"step": "SiH3CH3* → SiH2CH3* + H*, with no saddle by assumption", "times": "7/2", "note": "Many starts of SiH3CH3* fell apart as they relaxed on the learned potential PET-MAD, so the simulation lets it split and rejoin with no saddle, beside any path that has one. DFT didn't test that.", "reaction_energy_eV": {"rev-vdW-DF2": -0.69, "r²SCAN+rVV10": -0.7, "optB88-vdW": -0.73, "RPBE": -0.69}}, {"step": "SiH2CH3* → SiHCH3* + H*", "times": "7/2", "rev-vdW-DF2": [-0.06, 0.62, 6.7, 7.8, 8.6], "r²SCAN+rVV10": [-0.13, 0.6, 6.9, 8.0, 8.7], "optB88-vdW": [0.02, 0.66, 6.3, 7.4, 8.3], "RPBE": [-0.03, 0.53, 7.6, 8.6, 9.2], "bonds_at_the_saddle": "Si–H 1.83 Å", "log10_prefactor": 13.2}, {"step": "SiHCH3* → SiCH3* + H*", "times": "7/2", "rev-vdW-DF2": [-0.3, 0.33, 9.7, 10.2, 10.6], "r²SCAN+rVV10": [-0.32, 0.26, 10.5, 10.9, 11.2], "optB88-vdW": [-0.31, 0.33, 9.7, 10.2, 10.6], "RPBE": [-0.31, 0.16, 11.5, 11.7, 11.9], "bonds_at_the_saddle": "Si–H 1.89 Å", "log10_prefactor": 13.1}, {"step": "SiCH3* → CH3* + Si*", "times": "7/2", "rev-vdW-DF2": [0.54, 1.45, -2.9, -0.2, 1.6], "r²SCAN+rVV10": [0.59, 1.62, -4.6, -1.7, 0.4], "optB88-vdW": [0.63, 1.51, -3.5, -0.8, 1.2], "RPBE": [0.7, 1.6, -4.5, -1.6, 0.5], "bonds_at_the_saddle": "C–Si 2.22 Å", "log10_prefactor": 12.5}, {"step": "1/7 Mo5Si3(s) + Si* → 5/7 MoSi2(s)", "times": "7/5", "reaction_energy_eV": {"rev-vdW-DF2": -0.76, "r²SCAN+rVV10": -0.83, "optB88-vdW": -0.7, "RPBE": -0.74}}, {"step": "CH3* → CH2* + H*", "times": "7/2", "rev-vdW-DF2": [-0.02, 0.89, 4.6, 6.1, 7.1], "r²SCAN+rVV10": [-0.08, 0.97, 3.8, 5.4, 6.5], "optB88-vdW": [-0.02, 0.92, 4.4, 5.9, 7.0], "RPBE": [-0.09, 0.92, 4.4, 5.9, 6.9], "bonds_at_the_saddle": "C–H 1.88 Å", "log10_prefactor": 14.0}, {"step": "CH2* → CH* + H*", "times": "7/2", "rev-vdW-DF2": [-0.2, 0.59, 7.9, 8.8, 9.4], "r²SCAN+rVV10": [-0.19, 0.61, 7.6, 8.6, 9.2], "optB88-vdW": [-0.17, 0.64, 7.3, 8.3, 9.0], "RPBE": [-0.02, 0.67, 7.0, 8.0, 8.8], "bonds_at_the_saddle": "C–H 1.60 Å", "log10_prefactor": 13.9}, {"step": "2 CH* → C2H2*", "times": "7/4", "rev-vdW-DF2": [-0.11, 1.46, -2.8, -0.1, 1.9], "r²SCAN+rVV10": [-0.1, 1.59, -4.3, -1.3, 0.8], "optB88-vdW": [-0.14, 1.5, -3.2, -0.4, 1.6], "RPBE": [-0.17, 1.45, -2.7, 0.0, 2.0], "bonds_at_the_saddle": "C–C 1.96 Å", "log10_prefactor": 12.8}, {"step": "C2H2* → C2H2(g)", "times": "7/4", "rev-vdW-DF2": [2.72, 2.72, -10.9, -6.0, -2.6], "r²SCAN+rVV10": [2.94, 2.94, -13.3, -8.0, -4.2], "optB88-vdW": [2.65, 2.65, -10.1, -5.4, -2.0], "RPBE": [2.07, 2.07, -3.9, -0.2, 2.3], "log10_prefactor": 17.9}, {"step": "2 H* → H2*", "times": "35/4", "note": "Its top is the highest of several saddles.", "rev-vdW-DF2": [1.01, 1.18, 2.1, 4.3, 6.0], "r²SCAN+rVV10": [1.17, 1.29, 0.9, 3.4, 5.2], "optB88-vdW": [0.96, 1.14, 2.5, 4.7, 6.3], "RPBE": [0.86, 1.11, 2.8, 5.0, 6.5], "bonds_at_the_saddle": "H–H 0.76 Å", "log10_prefactor": 14.8}, {"step": "H2* → H2(g)", "times": "35/4", "rev-vdW-DF2": [0.06, 0.06, 11.4, 11.4, 11.3], "r²SCAN+rVV10": [0.05, 0.05, 11.5, 11.4, 11.4], "optB88-vdW": [0.07, 0.07, 11.3, 11.2, 11.2], "RPBE": [-0.01, 0.0, 12.2, 12.0, 11.8], "log10_prefactor": 11.9}]}]}, "competing_reactions": {"fastest_steps_of_each_reactant_and_ligand": {"MoF6*": [{"step": "MoF6* + Si* → MoF5* + SiF*", "note": "Its top is the highest of several saddles.", "rev-vdW-DF2": [-1.9, 0.52, 7.8, 8.8, 9.5], "r²SCAN+rVV10": [-1.67, 0.99, 2.8, 4.7, 6.0], "optB88-vdW": [-1.89, 0.41, 9.0, 9.7, 10.3], "RPBE": [-1.3, 0.77, 5.2, 6.6, 7.6], "bonds_at_the_saddle": "Mo–F 1.92 Å, F–Si 2.66 Å", "log10_prefactor": 13.3}, {"step": "MoF6* → MoF5* + F*", "values": "as above"}, {"step": "MoF6* → MoF6(g)", "rev-vdW-DF2": [1.53, 1.53, -0.5, 2.2, 4.1], "r²SCAN+rVV10": [2.25, 2.25, -8.1, -4.1, -1.3], "optB88-vdW": [1.74, 1.74, -2.7, 0.4, 2.5], "RPBE": [0.79, 0.79, 7.4, 8.8, 9.7], "log10_prefactor": 15.7}], "SiH3CH3*": [{"step": "SiH3CH3* → SiH2CH3* + H*", "rev-vdW-DF2": [-0.69, 0.02, 12.7, 12.7, 12.7], "r²SCAN+rVV10": [-0.7, 0.03, 12.6, 12.7, 12.7], "optB88-vdW": [-0.73, 0.02, 12.7, 12.7, 12.7], "RPBE": [-0.69, 0.02, 12.8, 12.8, 12.8], "bonds_at_the_saddle": "Si–H 1.95 Å", "log10_prefactor": 12.9}, {"step": "SiH3CH3* → SiH3CH3(g)", "rev-vdW-DF2": [1.25, 1.25, 3.6, 5.8, 7.3], "r²SCAN+rVV10": [1.38, 1.38, 2.2, 4.7, 6.4], "optB88-vdW": [1.15, 1.15, 4.7, 6.8, 8.2], "RPBE": [0.49, 0.49, 11.7, 12.5, 13.0], "log10_prefactor": 16.8}, {"step": "SiH3CH3* → SiH3* + CH3*", "rev-vdW-DF2": [-0.2, 1.77, -5.9, -2.7, -0.4], "r²SCAN+rVV10": [-0.17, 1.87, -7.0, -3.6, -1.2], "optB88-vdW": [-0.23, 1.85, -6.7, -3.4, -1.0], "RPBE": [-0.05, 1.95, -7.8, -4.3, -1.8], "bonds_at_the_saddle": "C–Si 2.32 Å", "log10_prefactor": 12.9}]}, "the_precursor_alone": {"gases_given_off_less_taken_up_per_nm2": {"MoF6(g)": -32, "MoF5(g)": 31, "SiF4(g)": 5.6, "MoF4(g)": 1.1}, "left_on_each_nm2": {"F*": 14}, "one_of_its_routes": "MoF6(g) → MoF5(g) + F*", "steps": [{"step": "MoF6(g) → MoF6*", "values": "as above"}, {"step": "MoF6* → MoF5* + F*", "values": "as above"}, {"step": "MoF5* → MoF5(g)", "rev-vdW-DF2": [2.6, 2.6, -7.8, -3.1, 0.1], "r²SCAN+rVV10": [2.86, 2.86, -10.6, -5.4, -1.9], "optB88-vdW": [2.7, 2.7, -8.9, -4.0, -0.7], "RPBE": [1.17, 1.17, 7.4, 9.4, 10.8], "log10_prefactor": 19.7}]}, "by_thermodynamics": {"MoF6": {"reaction": "11/8 Mo5Si3(s) + MoF6(g) → 21/8 Mo3Si(s) + 3/2 SiF4(g)", "electronic energy, and free energy at 200, 300 and 400 °C with each gas at 1 bar, in eV": {"rev-vdW-DF2": [-5.05, -5.32, -5.37, -5.43], "r²SCAN+rVV10": [-5.55, -5.81, -5.87, -5.93], "optB88-vdW": [-5.17, -5.44, -5.49, -5.55], "RPBE": [-4.84, -5.1, -5.16, -5.22]}}, "SiH3CH3": {"reaction": "3/7 Mo5Si3(s) + SiH3CH3(g) → 8/7 MoSi2(s) + MoC(s) + 3 H2(g)", "electronic energy, and free energy at 200, 300 and 400 °C with each gas at 1 bar, in eV": {"rev-vdW-DF2": [-0.16, -1.35, -1.52, -1.71], "r²SCAN+rVV10": [0.06, -1.12, -1.3, -1.48], "optB88-vdW": [0.1, -1.09, -1.27, -1.45], "RPBE": [0.47, -0.71, -0.89, -1.07]}}}, "decomposition_in_the_gas": {"method": "Single points in Gaussian bases in our DFT code, on PBE0-D3(BJ) structures, for the single steps that a search with the learned potential OrbMol-v2 found likeliest. Saddles have transition-state theory's rates, and bonds that break without one a ceiling, from rejoining at every collision. Surfaces, chains and routes of several steps aren't counted, and can be far faster. Against 5 measured rates of silanes' and aluminium alkyls' eliminations at high pressure, the rates were off by a mean factor of 18.1 in ωB97M-V, 19.8 in PBE0-D3(BJ) and 86.0 in r²SCAN-D4. So ωB97M-V missed our pass mark (tenfold, with differences under 50% off and 85% right in sign). No transition metal's rate was checked, nor the slowing at low pressure. These rates aren't in the simulation.", "MoF6": {"fastest_at_400_°C": "MoF6 → MoF5 + F", "log10 of a ceiling on the calculated channels' forward rate per second at 200, 300 and 400 °C": {"ωB97M-V": [-19.4, -12.8, -8.2], "PBE0-D3(BJ)": [-20.0, -13.2, -8.6], "r²SCAN-D4": [-26.0, -18.2, -12.8], "ωB97M(2)": [-21.4, -14.5, -9.6], "CCSD(T)": [-19.9, -13.2, -8.6]}}, "SiH3CH3": {"fastest_at_400_°C": "SiH3CH3 → SiHCH3 + H2", "doubts": ["This molecule is one of the check's. At 915 °C and high pressure, ωB97M-V's rate for single molecules is 1.8 times too slow."], "log10 of the calculated channels' forward rate per second at 200, 300 and 400 °C": {"ωB97M-V": [-14.1, -9.2, -5.7], "PBE0-D3(BJ)": [-12.9, -8.2, -4.9], "r²SCAN-D4": [-12.6, -7.9, -4.7], "ωB97M(2)": [-15.1, -10.0, -6.4], "CCSD(T)": [-14.6, -9.5, -6.0]}}}}, "simulated_growth": {"about": "Simulated every 25 °C. Growth is the metal's atoms a nm² in the last cycle, and counts from 0.15. That deposit may then still be changing, by tenfold or more. What one reactant deposits otherwise is named at about that share, and etching is a net loss of the metal. Such rates assume an endless supply of gas. Self-limited growth needn't be saturated, since the cycle may clear the residues that stop a reactant by itself. A window is where growth is self-limited, the metal's share of the deposit is within 9 at.% of the film's, the precursor doesn't go on depositing with its residues, and no foreign solid is named. One is named only if it's favoured at the end of every dose (in unlimited growth, of the precursor's), among the elements and the incomplete set of compounds, nearly all binary, that were calculated. The face also has to hold over one atom a nm² of each of its foreign elements, even if only in whole ligands, so a solid may be favoured within a window too. Of several, the one that gains most for each of its atoms is named, though another may be more stable. Where the cycles swing, and no solid passes that test in all of them, one that passes it in over half of them is named. All four functionals put every checked deposition from a halide, a carbonyl or RuO4 too far uphill, by about half of its enthalpy's mean size, so a lack of growth, or etching, may be false even where they agree.", "doubt": "MoF5 leaves as fast as its vapour pressure in the model allows at 50 to 75 °C in r²SCAN+rVV10; 50 °C in optB88-vdW. That rate is an upper bound, and the pressure can be several powers of ten off, so any etching, onset or end of growth there is unsure. Such swings need the model's uniform layer, and may not be real. Near or below the simulated amounts of F*, DFT's layers rebuild the face or react, so their saturation is unsure, and a real face may go on reacting.", "rev-vdW-DF2": {"Mo in a cycle": [0, 0, 0.22, 3.7, 9.8, 10, 11], "Si in a cycle": [0, 0.0059, 0.44, 7.3, 20, 21, 22], "Mo from the precursor alone": [0, 0, 0, 0, 0, 0, 0], "at_175_°C_where_the_cycles_give_no_growth": {"left_on_each_nm2": {"SiCH3*": 5.7, "MoF*": 5.1, "CH*": 0.19, "H*": 0.054}, "most_limiting_step": "MoF* → Mo* + F*, in the dose and purge of SiH3CH3. Its barrier on the bare face is 1.42 eV. Made ten times faster both ways, it raises the growth a few cycles later from 0.034 to 0.31, the most of 24 tried that pile up no residue. It makes a bare adatom, which real growth may not need."}}, "r²SCAN+rVV10": {"°C": [100, 150, 200, 250, 300, 350, 400], "Mo in a cycle": [0, 0, 0, 0, 0.049, 0.38, 1.2], "Si in a cycle": [0, 0, 0, 0, 0.098, 0.77, 2.3], "Mo from the precursor alone": [0, 0, 0, 0, 0, 0, 0], "at_300_°C_where_the_cycles_give_no_growth": {"left_on_each_nm2": {"Si*": 17, "CH*": 5.4, "CHC*": 0.21, "C2H2*": 0.14}, "most_limiting_step": "MoF* → Mo* + F*, in the dose and purge of MoF6. Its barrier on the bare face is 1.46 eV. Made ten times faster both ways, it raises the growth a few cycles later from 0.049 to 0.39, the most of 49 tried that pile up no residue. It makes a bare adatom, which real growth may not need."}}, "optB88-vdW": {"°C": [100, 150, 200, 250, 300, 350, 400], "Mo in a cycle": [0, 0, 0.017, 2.8, 5.2, 7.5, 8.9], "Si in a cycle": [0, 0, 0.018, 4.7, 10, 15, 18], "Mo from the precursor alone": [0, 0, 0, 0, 0, 0, 0], "where_the_layer_swings_from_cycle_to_cycle_so_that_the_last_ones'_mean_is_given": "250 °C", "at_200_°C_where_the_cycles_give_no_growth": {"left_on_each_nm2": {"SiCH3*": 5.7, "CH*": 5.5, "CHC*": 0.17, "C2H2*": 0.15}, "most_limiting_step": "CH2* + CH* → CH2CH*, in the dose and purge of MoF6. Its barrier on the bare face is 1.05 eV. Made ten times faster both ways, it raises the growth a few cycles later from 0.017 to 0.26, the most of 44 tried that pile up no residue."}}, "RPBE": {"°C": [100, 150, 200, 250, 300, 350, 400], "Mo in a cycle": [0, 0, 0, 0.034, 0.77, 4.6, 2.8], "Si in a cycle": [0, 0, 0.056, 0.068, 1.6, 9.2, 5.7], "Mo from the precursor alone": [0, 0, 0, 0, 0, 0, 0], "where_the_layer_swings_from_cycle_to_cycle_so_that_the_last_ones'_mean_is_given": "300 °C", "at_250_°C_where_the_cycles_give_no_growth": {"left_on_each_nm2": {"Si*": 16, "MoF*": 3.6, "CH*": 1.9, "SiCH3*": 0.61}, "most_limiting_step": "MoF* → Mo* + F*, in the dose and purge of SiH3CH3. Its barrier on the bare face is 1.64 eV. Made ten times faster both ways, it raises the growth a few cycles later from 0.034 to 0.24, the most of 28 tried that pile up no residue. It makes a bare adatom, which real growth may not need."}}, "rev-vdW-DF2, if every adsorbate crowds every other": {"50 to 175 °C": "no growth of Mo5Si3", "200 °C": "no growth of Mo5Si3, with solid C favoured", "225 to 250 °C": "self-limited growth, off the film's composition, with solid C favoured", "275 to 300 °C": "no growth of Mo5Si3", "325 °C": "no growth of Mo5Si3, with solid C favoured", "350 to 375 °C": "self-limited growth, off the film's composition; a dose converts or removes nearly all of the main solid within reach, so the amounts may depend on that assumed depth", "400 to 650 °C": "no growth of Mo5Si3"}, "rev-vdW-DF2, if a metal atom can join or leave the film with one halogen, as at a kink": {"50 to 75 °C": "self-limited growth, off the film's composition, with solid MoC favoured", "100 to 125 °C": "self-limited growth, off the film's composition, with solid C favoured", "150 °C": "self-limited growth, with solid C favoured", "175 to 200 °C": "self-limited growth, with solid C favoured; a dose converts or removes nearly all of the main solid within reach, so the amounts may depend on that assumed depth", "225 to 425 °C": "self-limited growth, off the film's composition, with solid C favoured; a dose converts or removes nearly all of the main solid within reach, so the amounts may depend on that assumed depth", "450 to 650 °C": "etching, with solid C favoured; a dose converts or removes nearly all of the main solid within reach, so the amounts may depend on that assumed depth"}}, "one_simulated_cycle": {"about": "Only the largest amounts are given.", "doses": [{"dose": "MoF6", "gases_given_off_less_taken_up": {"MoF6(g)": -12, "SiF4(g)": 10, "SiF2(g)": 7.0, "MoF5(g)": 1.5, "C2H2(g)": 0.69, "MoF4(g)": 0.24, "SiHF3(g)": 0.052}, "left_after_its_purge": {"CHC*": 2.0, "SiF3*": 1.1, "SiF2*": 0.67, "C*": 0.16, "C2*": 0.12, "CH*": 0.092}, "change_in_solids": {"MoSi2(s)": -5.0, "Mo5Si3(s)": 2.8, "Mo3Si(s)": 0.29}}, {"dose": "SiH3CH3", "gases_given_off_less_taken_up": {"H2(g)": 96, "SiH3CH3(g)": -39, "C2H2(g)": 18, "SiH2F2(g)": 1.5, "C2H4(g)": 0.55, "SiF3CH3(g)": 0.36, "SiF2(g)": 0.32}, "left_after_its_purge": {"Si*": 18, "CHC*": 2.3, "CH*": 1.2, "C2H2*": 0.057}, "change_in_solids": {"MoSi2(s)": 15, "Mo5Si3(s)": -2.8, "Mo3Si(s)": -0.29}}]}, "simulated_window_up_to_400_°C": {"rev-vdW-DF2": "none", "r²SCAN+rVV10": "none", "optB88-vdW": "none", "RPBE": "none", "agreement": "No functional has one.", "rev-vdW-DF2, if every adsorbate crowds every other": "none", "rev-vdW-DF2, if a metal atom can join or leave the film with one halogen, as at a kink": "none", "self-limited growth, without the window's other conditions": {"rev-vdW-DF2": "200 to 400 °C", "r²SCAN+rVV10": "325 to 400 °C", "optB88-vdW": "225 to 400 °C", "RPBE": "275 to 400 °C"}}}